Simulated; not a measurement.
{"formula": "Na2Lu(CO3)(PO4)", "space_group": "P2_1/m", "property": "orbital make-up of the electronic states", "method": {"name": "r²SCAN, with Löwdin's projections of the states", "program": "our DFT code", "known_error": "In our tests on 61 crystals, our DFT code and VASP agreed within 0.05 eV on a centre and 1 point on a share nine times in ten, but another choice of orbitals often changes a share by 10 to 60% of itself, and typically moves a centre by 0.1 eV, or by 0.3 for an early metal's d and 0.7 for a metal's p."}, "notes": ["Our DFT code projects the states on free atoms' orbitals, made orthogonal by Löwdin's method, and our own script averages over energy, so counts and shares are approximate.", "A shell's centre is the mean energy of the middle 80% of its filled states, over all its element's atoms, and its marks are the means around their 10% and 90% points. Its count includes its share of the bonds, so a formally empty shell has one too.", "What a shell has below the lowest energy that is counted, as in the 2s bands of N, O and F, is left out, so its count can be short.", "Energies are from the valence-band top, and states are counted down to −12 eV. A shell may have gaps between its marks, so its centre is a mean and needn't be a level. Weight in a distant band can pull a mark far out, and the centre too.", "The shares of the highest filled and the lowest empty state are means over any states that are degenerate with them. Those within 0.3 eV can differ, since a flatter band nearby can outweigh that state.", "The d shell of Lu is wide enough to take in part of the neighbours' states, so its weight in the filled states can be too high.", "r²SCAN puts Lu's filled 4f levels too high, so their centre is too shallow, and their share of the highest filled states can be too high.", "These states are calculated without spin–orbit coupling, which would split Lu 4f.", "The remaining notes are on the crystal's structure and ground state.", "The gap in r²SCAN is typically 20 to 30% too narrow, by our tests."], "caution": "Some of these results are doubtful; see the notes after them.", "structure": {"cell": {"a": 5.09, "b": 6.862, "c": 9.248, "beta": 90.71}, "sites": [["Na", "4f", 0.2416, 0.008, 0.2124], ["Lu", "2e", 0.217, 0.25, 0.6298], ["C", "2e", 0.2634, 0.25, 0.9189], ["P", "2e", 0.6994, 0.25, 0.4177], ["O", "2e", 0.034, 0.25, 0.8555], ["O", "2e", 0.2957, 0.25, 0.0529], ["O", "2e", 0.3949, 0.25, 0.4107], ["O", "2e", 0.4615, 0.25, 0.8291], ["O", "2e", 0.78, 0.25, 0.5808], ["O", "4f", 0.1924, 0.5665, 0.6543]], "relaxed_in": "r²SCAN", "starting_structure": "a calculated one from the Materials Project"}, "values": {"filled_shells": {"Lu 5d": {"electrons_per_atom": 1.2, "centre_eV": -3.9, "lower_mark_eV": -6.7, "upper_mark_eV": -1.2}, "Lu 4f": {"electrons_per_atom": 14.0, "centre_eV": -2.31, "lower_mark_eV": -2.6, "upper_mark_eV": -1.9}, "C 2p": {"electrons_per_atom": 1.4, "centre_eV": -5.59, "lower_mark_eV": -6.1, "upper_mark_eV": -5.1}, "P 3p": {"electrons_per_atom": 1.0, "centre_eV": -5.57, "lower_mark_eV": -6.1, "upper_mark_eV": -3.8}, "O 2p": {"electrons_per_atom": 4.9, "centre_eV": -3.04, "lower_mark_eV": -6.4, "upper_mark_eV": -0.8}}, "shares_within_0.3_eV_of_the_valence_band_top_percent": {"O 2p": 93, "Lu 5d": 3, "Lu 4f": 3, "the rest": 2}, "shares_within_0.3_eV_of_the_conduction_band_bottom_percent": {"Lu 5d": 3, "O 2p": 2, "the rest": 95}, "shares_of_the_highest_filled_state_percent": {"O 2p": 92, "Lu 5d": 4, "Lu 4f": 3, "the rest": 2}, "shares_of_the_lowest_empty_state_percent": {"Lu 5d": 2, "O 2p": 1, "the rest": 97}}, "ground_state": {"method": "r²SCAN", "program": "our DFT code", "energy_above_hull_meV_per_atom": 40, "magnetic_order": "none"}, "notes_on_the_results": {"notes": ["The rest of the states lies in shells that aren't named, such as most elements' outer s, or in no orbital, as between the atoms. At the conduction-band bottom it is so large that the named shells are a poor description. Most metals' empty p shells aren't projected on, so their neighbours' counts and shares take in part of that weight."]}, "run_times": {"this_property": ["Our DFT code, r²SCAN single point with density of states (24 atoms, 60 k-points, 528-point k-mesh for the density of states): 51 s on 16 vCPUs (Intel Xeon)."]}}